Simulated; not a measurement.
{"formula": "Ga2TeS2", "space_group": "Cc", "property": "band gap", "method": {"name": "HSE06, without phonons or spin–orbit coupling, but for the values that name the coupling", "program": "dft", "known_error": "In our tests on 150 semiconductors to which it gave 1 to 4 eV, HSE06 missed the measured gap by 0.3 eV on average, and was up to about 1 eV too narrow in ionic ones."}, "notes": ["HSE06's band edges were sought on its k-mesh, at points where the ground state's bands lie at or near their edges, and where its own levels pointed to a narrower gap. So a place that symmetry doesn't fix is usually taken from those bands, and is only rough.", "The change that spin–orbit coupling makes to the gap is from HSE06 made self-consistent with it.", "Coordinates of k are in the reciprocal axes of the conventional cell."], "caution": "The crystal's structure or ground state is in some doubt; see the notes after the results.", "values": {"band_gap_eV": 1.36, "gap_type": "indirect, but nearly direct", "valence_top_at": "near k = (0, 0.25, 0)", "conduction_bottom_at": "Γ", "least_direct_gap_eV": 1.39, "least_direct_gap_at": "Γ", "band_gap_with_spin_orbit_eV": 1.32, "gap_type_with_spin_orbit": "indirect", "least_direct_gap_with_spin_orbit_eV": 1.38}, "structure": {"cell": {"a": 11.749, "b": 6.976, "c": 7.102, "beta": 120.39}, "sites": [["Ga", "4a", 0, 0.073, 0], ["Ga", "4a", 0.1628, 0.4174, 0.4807], ["Te", "4a", 0.218, 0.1032, 0.6861], ["S", "4a", 0.0417, 0.402, 0.1004], ["S", "4a", 0.369, 0.4304, 0.1209]], "relaxed_in": "r²SCAN", "starting_structure": "a calculated one from the Open Quantum Materials Database"}, "ground_state": {"method": "r²SCAN", "program": "dft", "energy_above_hull_meV_per_atom": 76, "band_gap_eV": 0.96, "band_gap_with_spin_orbit_eV": 0.92, "magnetic_order": "none"}, "notes_on_the_results": {"notes": ["At their nearest, the two edges' k-points lie 0.22 Å⁻¹ apart.", "The remaining notes are on the crystal's structure and ground state.", "The crystal lies 76 meV per atom above another structure of this formula, one from the Materials Project in space group I4_1md."]}, "run_times": {"this_property": ["HSE06 single point with band energies, 2 runs (10 atoms): 13 s (16 k-points, bands at 1 k-point) and 32 s (60 k-points, bands at 6 k-points) on 16 vCPUs (AMD EPYC).", "HSE06+SOC single point with band energies (10 atoms, 16 k-points, bands at 1 k-point): 68 s on 16 vCPUs (AMD EPYC).", "Together these used 30 vCPU-minutes."]}}